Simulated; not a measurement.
{"formula": "CsNpCl6", "space_group": "P-1", "property": "magnetic ground state among collinear orders", "method": {"name": "r²SCAN+rVV10", "program": "dft", "known_error": "On compounds of Ce, Yb and the actinides in our tests, it told rightly whether a magnet has a net moment or is an antiferromagnet in 29 of 41, and gave moments to 30 of 43 that have no magnetic order."}, "notes": ["The moments are spins alone, and a site's is that within a sphere whose radius is about 0.4 of its atom's shortest bond.", "A label such as Cl3 counts that element's sites, in the structure's order.", "The crystal's structure is within 0.1 Å of space group R-3.", "A partly filled 5f shell has several states in r²SCAN, and a calculation can end in one that is up to 0.1 eV per atom above the lowest, with another gap and another ranking of the magnetic orders. An order of the 5f electrons can distort a crystal far more here than it really does: in our tests it strained a cubic one by 3.5%.", "The moments on neptunium are the spins alone, without the orbital moment, which opposes the spin and is usually as large or larger. The real moments on neptunium, and their order, may be quite different, or they may vanish.", "r²SCAN puts the filled 5f levels of neptunium too high and the empty ones too low, so the real gap may be much wider than r²SCAN's, as it was by 1.5 to 2 eV in our tests of three dioxides."], "caution": "Some of these results are doubtful; see the notes after them.", "structure": {"cell": {"a": 6.307, "b": 6.311, "c": 6.355, "alpha": 98.96, "beta": 99.25, "gamma": 99.15}, "sites": [["Cs", "1a", 0, 0, 0], ["Np", "1h", 0.5, 0.5, 0.5], ["Cl", "2i", 0.1577, 0.2813, 0.5713], ["Cl", "2i", 0.2818, 0.5685, 0.157], ["Cl", "2i", 0.4298, 0.8412, 0.7198]], "relaxed_in": "r²SCAN+rVV10", "starting_structure": "a calculated one from the Alexandria database"}, "values": {"magnetic_order": "ferromagnetic", "kind_of_order_is_decided_in_this_method": false, "net_moment_μB_per_formula_unit": 2.0, "magnetisation_T": 0.096, "site_moments_μB": {"Np": 2.15, "Cl3": -0.05, "Cl2": -0.05, "Cl1": -0.06}, "list_of_orders": [{"order": "spins opposed in half of the Np–Np pairs at 6.31 Å and all at 6.36 Å", "energy_meV_per_magnetic_atom": -0.3}, {"order": "spins opposed in half of the Np–Np pairs at 6.31 Å and none at 6.36 Å", "energy_meV_per_magnetic_atom": -0.1}, {"order": "parallel spins", "energy_meV_per_magnetic_atom": 0}, {"order": "spins opposed in none of the Np–Np pairs at 6.31 Å and all at 6.36 Å", "energy_meV_per_magnetic_atom": 0.0}, {"order": "spins opposed in all of the Np–Np pairs at 6.31 Å and none at 6.36 Å", "energy_meV_per_magnetic_atom": 0.1}]}, "ground_state": {"method": "r²SCAN+rVV10", "program": "dft", "energy_above_hull_meV_per_atom": null}, "notes_on_the_results": {"notes": ["By their coarse meshes of k-points, the list's energies can be several meV off.", "The lowest orders that were compared lie within 1 meV per magnetic atom of each other, so in this method the crystal would order only below about 10 K, if at all, unless other pairs of spins couple more strongly.", "The crystal's relaxation began in space group R-3m with 8 atoms in the primitive cell, and didn't keep that symmetry.", "The magnetic order is undecided, since the lowest states are too close to rank with confidence. One of them has opposed spins and no net moment, and the values are for another.", "No state is clearly lower than this one, of those found from nine collinear starts. The list's distances and energies, per Np, are from rougher runs with fewer k-points, on the structure relaxed from parallel spins. With the full k-points, and relaxed only where that promised a gain, the best other state lies 0.2 meV per Np lower. That is so slight that parallel spins are shown by convention. The gap depends on the order: in r²SCAN+rVV10 and on the same k-points, another state, with opposed spins and no net moment, has a gap that is 0.15 eV wider. The list leaves out further states.", "The crystal's relaxation moved far from the starting structure.", "The f electrons can settle in several states here, and a plain start needn't reach the lowest. So after a first relaxation and search of the magnetic orders, the DFT code searched for it, on coarse settings and with no symmetry imposed. The r²SCAN+rVV10 structure and order were then found again, starting from that search's orbitals. A lower state may still exist, as in a larger cell. The starts and orders that this record tells of are the second search's. Each search of the orbitals was also tried with a negligible U, of 10⁻⁶ eV, which can change where it ends. The crystal isn't compared with competing phases, since their orbitals weren't searched in that way. The ground state wasn't run with spin–orbit coupling."]}}